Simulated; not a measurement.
{"formula": "Tl2TeO3", "space_group": "P2_1/c", "property": "point defect", "of": {"defect": "Cr on Te's site"}, "method": {"name": "r²SCAN+rVV10 supercell at one k-point, searched from several starting structures in PBEsol, relaxed in VASP, given its energies by single points in our DFT code, corrected for its size, and set against HSE06's band edges", "program": "VASP 6.6.1 for the supercells' structures, with our DFT code for their energies, our DFT code for the band edges and the permittivity, and pydefect 0.10.1 for the correction", "known_error": "Twenty-nine levels of Ti to Cu, nearly all in tetrahedral semiconductors, were 0.2 eV from measured ones on average, but both in gaps of over 3.5 eV were 0.8 too high; formation energies were 0.5 eV off for Schottky and Frenkel pairs, nearly all in halides, and a like calculation of neutral oxygen vacancies was 0.8 eV off. All those tests but the oxygen vacancies' had VASP's energies for the supercells, and not our DFT code's. The cells weren't relaxed again in our DFT code, which would usually change the energies only slightly. A capture's relaxation and emission peak are more sensitive to that."}, "notes": ["Charges from +2 to −2 were calculated, in a supercell of 48 atoms whose images lie 9.6 Å apart. There, at one mean-value k-point, away from Γ, VASP relaxed 26 defect structures with PBEsol, and then, with r²SCAN+rVV10, the best at each charge that the defect held. A relaxation stops, often at its first step in the second functional, once it is predicted to gain under 4 meV more in the first or 8 meV in the second, and that gain is counted. One that runs out of steps may have up to 50 meV left. The size correction (after Kumagai and Oba) uses a static permittivity of 17 to 20 by axis.", "Only the nearest neighbours are listed, so longer bonds may be left out. In such a compound of Tl, HSE06's gap may be too wide as well as too narrow, and the levels' depths err with it. The edges' error also passes into the formation energies of charged states, and of those with a shallow or localised carrier.", "The remaining notes are on the crystal's structure and ground state.", "The gap in r²SCAN+rVV10 is typically 20 to 30% too narrow, by our tests."], "caution": "Some of these results are doubtful; see the notes after them.", "structure": {"cell": {"a": 8.877, "b": 4.824, "c": 11.693, "beta": 109.48}, "sites": [["Tl", "4e", 0.0044, 0.2348, 0.3854], ["Tl", "4e", 0.3079, 0.2305, 0.1884], ["Te", "4e", 0.3339, 0.7494, 0.4291], ["O", "4e", 0.1142, 0.7006, 0.3424], ["O", "4e", 0.3312, 0.1384, 0.4265], ["O", "4e", 0.4078, 0.6956, 0.2976]], "relaxed_in": "r²SCAN+rVV10", "starting_structure": "a calculated one from the Materials Cloud three-dimensional crystals database, as copied in the data set Massive Atomic Diversity"}, "values": {"host_band_gap_eV": 3.1, "stable_charges": [2, 1, 0, -1, -2], "transition_levels": [{"charges": "+2/+1", "above_valence_band_eV": 1.29, "below_conduction_band_eV": 1.81}, {"charges": "+1/0", "above_valence_band_eV": 1.82, "below_conduction_band_eV": 1.28}, {"charges": "0/-1", "above_valence_band_eV": 2.09, "below_conduction_band_eV": 1.01}, {"charges": "-1/-2", "above_valence_band_eV": 2.51, "below_conduction_band_eV": 0.59}], "formation_energy_with_fermi_level_at_valence_band_top_eV": {"+2": -1.48, "+1": -0.19, "0": 1.63, "-1": 3.71, "-2": 6.22}, "formation_energy_with_fermi_level_in_mid_gap_eV": 1.36, "growth_for_these_energies": {"favours_the_defect": "most", "chemical_potentials_from_elements_at_0_K_eV": {"Cr": -3.67, "Te": -0.43}, "in_equilibrium_with": ["solid Tl₆TeO₆ (structure by analogy)", "solid Cr₂O₃ from the Materials Project"]}, "unpaired_electrons": {"+2": 0, "+1": 1, "0": 0, "-1": 1, "-2": 2}, "capture_of_a_carrier": {"charge_before": 2, "captures": "electron", "zero_phonon_line_eV": 1.8, "relaxation_energy_eV": 0.94, "mean_phonon_energy_meV": 65, "huang_rhys_factor": null, "classical_barrier_to_nonradiative_capture_eV": 0.2, "emission_peak_if_radiative_eV": 0.87, "emission_width_at_300_K_eV": 0.63}}, "ground_state": {"method": "r²SCAN+rVV10", "program": "our DFT code", "energy_above_hull_meV_per_atom": 0, "magnetic_order": "none"}, "notes_on_the_results": {"notes": ["Aligned by the mean electrostatic potential, HSE06's valence-band top lies 0.28 eV below r²SCAN+rVV10's, and its conduction-band bottom 0.22 eV above r²SCAN+rVV10's, whose gap is 2.60 eV with the supercell's settings. These values leave out spin–orbit coupling, which narrows the ground state's gap by 0.10 eV. Unless it is said below, a deep level stays put while those edges move, so its depth changes by that edge's shift.", "The formation energies and levels are from single points in our DFT code with r²SCAN+rVV10, at the same k-point, on the structures that VASP relaxed: the perfect cell's and the defect's at charges of +2, +1, 0, −1 and −2. The elements' energies are our DFT code's too, as the chemical potentials are. The structures, the spins, the orbitals that decide which states count and the relaxation that follows a capture are VASP's. So are r²SCAN's own gap and band edges above.", "At a charge of +2, it has 4 O at 1.61 to 1.72 Å, where Te had 3 O at 1.88 Å, and lies 0.7 Å off the site, and one O atom has moved 1.9 Å off its site. At a charge of +1, with one unpaired electron and 82% of the atoms' spin on one Cr, it has 4 O at 1.63 to 1.85 Å, where Te had 3 O at 1.88 Å, and lies 0.6 Å off the site, and one O atom has moved 1.9 Å off its site. At a charge of 0, it has 4 O at 1.62 to 1.67 Å, where Te had 3 O at 1.88 Å, and lies 0.5 Å off the site, and 2 O atoms have moved 2.4 to 2.5 Å towards the defect's site. At a charge of −1, with one unpaired electron and 91% of the atoms' spin on one Cr, it has 4 O at 1.66 to 1.73 Å, where Te had 3 O at 1.88 Å, and lies 0.5 Å off the site, and 2 O atoms have moved 2.4 to 2.5 Å towards the defect's site. At a charge of −2, with two unpaired electrons and 95% of the atoms' spin on one Cr, it has 4 O at 1.73 to 1.80 Å, where Te had 3 O at 1.88 Å, and lies 0.5 Å off the site, and 2 O atoms have moved 2.4 to 2.5 Å towards the defect's site.", "At a charge of +2 the defect can capture an electron from the conduction-band bottom, which frees 1.80 eV. The atoms then move, by 8.2 amu^½ Å in mass-weighted distance, and give 0.94 eV to phonons, so the emission peaks at 0.87 eV. Of that relaxation, 0.21 eV is the correction for the cell's size, mostly for the ions' polarisation beyond it. The motion and its forces are only those within the cell. By the forces that set off that motion, the phonons' mean energy is 65 meV, and so the Huang–Rhys factor is 14. That makes the band 0.58 eV wide at half its height in the cold, and 0.63 eV at 300 K. The two states' parabolas cross 0.20 eV up, which is the classical barrier to capture without light. Any error in HSE06's gap passes into these energies. Stiff modes rule the phonons' mean energy, and far softer ones the atoms' motion, so that Huang–Rhys factor can't be trusted. This isn't the light of a transition within Cr's own d or f shells, which wasn't calculated. In our tests in GaN, this method's emission peaks were 0.15 to 0.9 eV too low.", "At a charge of 0 at least one starting structure didn't settle, or rearranged the whole cell, and is left out. Where Cr has a partly filled d or f shell, its levels are less sure, since r²SCAN misplaces such a shell.", "O₂ is taken as no richer than at 1000 K and 1 bar, and all else is at 0 K. With the Fermi level less than 0.74 eV above the valence-band top its energy is below zero, so it would form until it had pushed the Fermi level back."]}, "run_times": {"this_property": ["Our DFT code, r²SCAN single point (24 atoms, 18 k-points): 15 s on 4 vCPUs (AMD EPYC).", "Our DFT code, r²SCAN single point (24 atoms, 96 k-points): 14 s on 16 vCPUs (AMD EPYC).", "Our DFT code, r²SCAN single point with band energies, 4 runs (24 atoms, 18 k-points): from 8 s (bands at 15 k-points) to 21 s (bands at 74 k-points) on 16 vCPUs (AMD EPYC), summing to 54 s.", "Our DFT code, HSE06 single point with band energies (24 atoms, 18 k-points, bands at 2 k-points): 3.0 min on 16 vCPUs (AMD EPYC).", "Our DFT code, r²SCAN single point with band energies (24 atoms, 50 k-points, bands at 4 k-points): 27 s on 4 vCPUs (Intel Xeon Platinum 8175M).", "Our DFT code, r²SCAN DFPT Γ-point phonons, permittivity and Born charges with their ground state (24 atoms, 36 k-points, further k-points of its own for the field's response): 2.1 min on 16 vCPUs (Intel Xeon 6975P-C).", "pydefect, finite-size charge corrections, 26 runs: 2 to 3 s each on 4 vCPUs, summing to 59 s.", "Our DFT code, r²SCAN+rVV10 single point, 6 runs (48 atoms, 1 k-point): from 20 s to 78 s (spin-polarised, charged cell) on 4 vCPUs (Intel Xeon), summing to 4.7 min.", "Our DFT code, r²SCAN+rVV10 single point with band energies (24 atoms, 50 k-points, bands at 4 k-points): 31 s on 4 vCPUs (Intel Xeon).", "Its runs, timed or not, include those on the perfect crystal, and any on an element, but not those behind its hull of competing phases."]}}